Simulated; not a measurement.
{"formula": "SrSn(PO4)2", "space_group": "P-3", "property": "relaxed structure and formation energy", "method": {"name": "r²SCAN", "program": "dft", "known_error": "On oxides and halides in our tests, it missed measured formation enthalpies by 0.07 eV per atom and volumes by 1% on average. Its competing phases and elements may have used any of our builds. Put on one zero, their energies agreed within 0.13 meV per atom in nine of ten, but about one magnetic run in fifty ended in another state."}, "notes": ["A learned potential took the relaxation's first steps, and DFT finished it. No distortion of lower symmetry was looked for, except any that an order of spins or orbitals brings, so the crystal may be unstable against one.", "The values with spin–orbit coupling rest on a further run, with no atom moved. All the others leave it out.", "The hull is built from a list of measured and predicted phases of these elements, in the same method. Most of those were relaxed by a learned potential and then loosely by DFT, which in a few left the potential's cell as it was.", "A label such as O1 counts that element's sites, in the structure's order.", "The gap in r²SCAN is typically 20 to 30% too narrow, by our tests."], "structure": {"cell": {"a": 4.87, "c": 7.466}, "sites": [["Sr", "1a", 0, 0, 0], ["Sn", "1b", 0, 0, 0.5], ["P", "2d", "1/3", "2/3", 0.2594], ["O", "2d", "1/3", "2/3", 0.0576], ["O", "6g", 0.0574, 0.3475, 0.3277]], "relaxed_in": "r²SCAN", "before_relaxation": {"source": "a calculated one from the Alexandria database", "space_group": "P-3", "cell": {"a": 4.942, "c": 7.609}, "sites": [["Sr", "1a", 0, 0, 0], ["Sn", "1b", 0, 0, 0.5], ["P", "2d", "1/3", "2/3", 0.261], ["O", "2d", "1/3", "2/3", 0.0612], ["O", "6g", 0.0612, 0.3473, 0.3277]]}}, "values": {"formation_energy_eV_per_atom": -2.552, "energy_above_hull_meV_per_atom": 27, "cohesive_energy_eV_per_atom": 5.43, "band_gap_eV": 4.73, "gap_is_direct": false, "least_direct_gap_eV": 4.99, "density_g_per_cm3": 4.29, "volume_Å3_per_atom": 12.78, "magnetic_order": "none", "formation_energy_with_spin_orbit_eV_per_atom": -2.55, "band_gap_with_spin_orbit_eV": 4.72, "least_direct_gap_with_spin_orbit_eV": 4.98, "dimensions_of_bonding": 3, "is_polar": false, "nearest_neighbours_Å": {"P–O": 1.51, "Sn–O": 2.03, "Sr–O": 2.84}, "neighbours": {"Sr": "12 O (6 at 2.84 and 6 at 2.91 Å) [distorted SrO₁₂ cuboctahedron]", "Sn": "6 O at 2.03 Å [SnO₆ octahedron, angles 84 to 96°]", "P": "4 O (1 at 1.51 and 3 at 1.55 Å)", "O1": "1 P at 1.51 Å and 3 Sr at 2.84 Å", "O2": "1 P at 1.55 Å, 1 Sn at 2.03 Å (P–O–Sn 137°) and 1 Sr at 2.91 Å"}, "shortest_distances_of_other_pairs_Å": {"Sr–Sn": 3.73}, "lowest_mixture_of_other_formulas": [{"formula": "SrSn4(PO4)6", "space_group": "R-3", "share_of_atoms": 0.583, "formation_energy_eV_per_atom": -2.338, "structure_is_by_analogy": true}, {"formula": "Sr2SnO(PO4)2", "space_group": "C2/c", "share_of_atoms": 0.233, "formation_energy_eV_per_atom": -2.779, "structure_is_by_analogy": true}, {"formula": "Sr2P2O7", "space_group": "Pnma", "share_of_atoms": 0.183, "formation_energy_eV_per_atom": -3.023, "structure_is_from": "the Materials Project"}], "energy_above_that_mixture_meV_per_atom": 15}, "measured": ["Measured on SrSn(PO4)2 (C2/c): density 4.146 g/cm³ (single crystal, 298 K, X-ray density, single-crystal X-ray diffraction).", "Measured on SrSn(PO4)2 (phase not stated): optical gap 3.76 eV (UV absorption edge, UV-Vis absorption).", "Measured on SrSnP2O8 (C2/c): volume 13.23 Å³/atom (293 K, diffraction)."], "notes_on_the_results": {"notes": ["Through its 12 O, Sr shares faces with 2 Sn, and edges with 6 Sr and 6 P. Through its 6 O, Sn shares faces with 2 Sr, and corners with 6 P. Through its 4 O, P shares edges with 3 Sr, and corners with 3 Sn.", "The formation energy is relative to fcc Sr (ferromagnetic in r²SCAN, unlike the real metal; the moments lower that metal by about 8 meV per Sr atom), grey Sn, black P (measured enthalpies usually start from red P or else from white P, which lies higher) and O₂ molecules.", "The crystal lies 27 meV per atom above another structure of this formula, a measured one (COD 7001617) in space group C2/c. That structure has a formation energy of −2.579 eV per atom and 13.4 Å³ per atom, and is listed with 24 atoms in its primitive cell. On its own mesh of k-points, that structure's gap is 4.7 eV in r²SCAN.", "No moments survive from a start with parallel spins.", "The band gap is indirect, from A to Γ. The least direct gap lies at a point near k = (0, 0, 0.08). Here k is in the reciprocal axes of the conventional cell."]}, "run_times": {"relaxation_and_ground_state": ["The learned potential PET-MAD, first guess at the structure, which DFT may not use (12 atoms): 16 s on 4 vCPUs (AMD EPYC).", "r²SCAN single point, 3 runs (12 atoms): from 5 s (48 k-points) to 15 s (288 k-points) on 4 vCPUs (AMD EPYC), summing to 28 s.", "r²SCAN relaxation (12 atoms, 75 k-points, 6 steps): 10 s on 4 vCPUs (AMD EPYC).", "r²SCAN single point with band energies, 3 runs (12 atoms, 75 k-points): from 6 s (bands at 7 k-points) to 17 s (bands at 88 k-points) on 4 vCPUs, summing to 32 s.", "r²SCAN+SOC single point with band energies (12 atoms, 48 k-points, bands at 11 k-points): 8 s on 16 vCPUs (AMD EPYC).", "Together these used 7.9 vCPU-minutes."]}}